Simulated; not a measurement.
{"formula": "Ba4CoI2O12", "space_group": "R-3m", "property": "orbital make-up of the electronic states", "method": {"name": "r²SCAN, with Löwdin's projections of the states", "program": "our DFT code", "known_error": "In our tests on 61 crystals, our DFT code and VASP agreed within 0.05 eV on a centre and 1 point on a share nine times in ten, but another choice of orbitals often changes a share by 10 to 60% of itself, and typically moves a centre by 0.1 eV, or by 0.3 for an early metal's d and 0.7 for a metal's p."}, "notes": ["Our DFT code projects the states on free atoms' orbitals, made orthogonal by Löwdin's method, and our own script averages over energy, so counts and shares are approximate.", "A shell's centre is the mean energy of the middle 80% of its filled states, over all its element's atoms, and its marks are the means around their 10% and 90% points. Its count includes its share of the bonds, so a formally empty shell has one too.", "What a shell has below the lowest energy that is counted, as in the 2s bands of N, O and F, is left out, so its count can be short.", "Energies are from the valence-band top, and states are counted down to −12 eV, or −17 for Ba 5p. A shell may have gaps between its marks, so its centre is a mean and needn't be a level. Weight in a distant band can pull a mark far out, and the centre too.", "The shares of the highest filled and the lowest empty state are means over any states that are degenerate with them. Those within 0.3 eV can differ, since a flatter band nearby can outweigh that state.", "The empty d shell of Ba is projected on for the shares, and not for the counts.", "The d shell of Ba is wide enough to take in part of the neighbours' states, so its weight in the filled states can be too high.", "These states are calculated without spin–orbit coupling, which would split Ba 5p and I 5p.", "The remaining notes are on the crystal's structure and ground state.", "r²SCAN can choose the wrong magnetic order, or give one to a crystal that really has none."], "caution": "Some of these results are doubtful; see the notes after them.", "values": {"filled_shells": {"Ba 5p": {"electrons_per_atom": 5.9, "centre_eV": -11.09, "lower_mark_eV": -11.9, "upper_mark_eV": -9.5}, "Co 3d": {"electrons_per_atom": 7.2, "centre_eV": -2.22, "lower_mark_eV": -4.6, "upper_mark_eV": -0.1}, "I 5p": {"electrons_per_atom": 1.4, "centre_eV": -6.77, "lower_mark_eV": -7.4, "upper_mark_eV": -5.5}, "O 2p": {"electrons_per_atom": 5.1, "centre_eV": -2.87, "lower_mark_eV": -6.4, "upper_mark_eV": -1.2}}, "shares_within_0.3_eV_of_the_valence_band_top_percent": {"Co 3d": 76, "O 2p": 22, "Ba 5d": 1, "the rest": 1}, "shares_within_0.3_eV_of_the_conduction_band_bottom_percent": {"O 2p": 34, "Co 3d": 18, "I 5p": 2, "Ba 5d": 1, "the rest": 44}, "shares_of_the_highest_filled_state_percent": {"Co 3d": 74, "O 2p": 25, "Ba 5d": 1, "the rest": 1}, "shares_of_the_lowest_empty_state_percent": {"O 2p": 36, "Co 3d": 3, "I 5p": 3, "Ba 5d": 1, "the rest": 57}}, "structure": {"cell": {"a": 5.737, "c": 28.272}, "sites": [["Ba", "6c", 0, 0, 0.1336], ["Ba", "6c", 0, 0, 0.2906], ["Co", "3a", 0, 0, 0], ["I", "6c", 0, 0, 0.417], ["O", "18h", 0.1572, 0.8428, 0.6236], ["O", "18h", 0.1578, 0.8422, 0.4521]], "relaxed_in": "r²SCAN", "starting_structure": "a calculated one from the Open Quantum Materials Database"}, "ground_state": {"method": "r²SCAN", "program": "our DFT code", "energy_above_hull_meV_per_atom": 48, "magnetic_order": "antiferromagnetic"}, "notes_on_the_results": {"notes": ["The highest energy at which Ba 5p holds most of the states is −10.30 eV, and the next band begins 2.80 eV above that.", "The rest of the states lies in shells that aren't named, such as most elements' outer s, or in no orbital, as between the atoms. At the conduction-band bottom it is so large that the named shells are a poor description. Most metals' empty p shells aren't projected on, so their neighbours' counts and shares take in part of that weight.", "The remaining notes are on the crystal's structure and ground state.", "Without a U, the gap in r²SCAN of a compound with moments on an open d shell can be several times too narrow."]}, "run_times": {"this_property": ["Our DFT code, r²SCAN single point with density of states, 2 runs (38 atoms, 75 k-points, 600-point k-mesh for the density of states, spin-polarised): 26 to 42 min each on 16 vCPUs (Intel Xeon).", "Of these, the runs added for the analysis of the shells (methods run: r²SCAN) used 11 vCPU-hours.", "Of these, the runs added for the analysis of the band edges (methods run: r²SCAN) used 7.0 vCPU-hours.", "A calculation may also rest on runs that weren't added for it."]}}